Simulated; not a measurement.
{"formula": "LiAg2PbF8", "space_group": "P1", "property": "relaxed structure and formation energy", "method": {"name": "r²SCAN", "program": "dft", "known_error": "On oxides and halides in our tests, it missed measured formation enthalpies by 0.07 eV per atom and volumes by 1% on average. Its competing phases and elements may have used any of our builds. Put on one zero, their energies agreed within 0.13 meV per atom in nine of ten, but about one magnetic run in fifty ended in another state."}, "notes": ["A learned potential took the relaxation's first steps, and DFT finished it. No distortion of lower symmetry was looked for, except any that an order of spins or orbitals brings, so the crystal may be unstable against one.", "The values with spin–orbit coupling rest on a further run, with no atom moved and the spins started along c. All the others leave it out. In our tests on four compounds of Pb, formation energies lay 0.12 eV per atom below measured enthalpies on average without the coupling, and 0.03 below with it.", "The hull is built from a list of measured and predicted phases of these elements, in the same method. Most of those were relaxed by a learned potential and then loosely by DFT, which in a few left the potential's cell as it was.", "In our tests the cohesive energies of 22 transition metals missed by 0.4 eV per atom on average, and a compound carries its elements' errors in proportion.", "Without spin–orbit coupling, which lowers free atoms of Tl, Pb, Bi and Po, the cohesive energy is too high.", "A label such as Ag1 counts that element's sites, in the structure's order.", "The formation energy is relative to bcc Li, fcc Ag, fcc Pb and F₂ molecules.", "Our list of phases has no other structure of this formula, so none was compared.", "r²SCAN can choose the wrong magnetic order, or give one to a crystal that really has none."], "caution": "Some of these results are doubtful; see the notes after them.", "values": {"formation_energy_eV_per_atom": -1.937, "energy_above_hull_meV_per_atom": 40, "cohesive_energy_eV_per_atom": 3.37, "band_gap_eV": 0.24, "gap_is_direct": false, "least_direct_gap_eV": 0.28, "density_g_per_cm3": 6.01, "volume_Å3_per_atom": 13.4, "magnetic_order": "ferromagnetic", "kind_of_order_is_decided_in_this_method": true, "net_moment_μB_per_formula_unit": 1.0, "formation_energy_with_spin_orbit_eV_per_atom": -1.912, "band_gap_with_spin_orbit_eV": 0.21, "dimensions_of_bonding": 3, "is_polar": true, "nearest_neighbours_Å": {"Li–F": 1.88, "Ag–F": 2.04, "Pb–F": 2.12}, "neighbours": {"Li": "5 F (4 at 1.88 to 1.95 and 1 at 2.74 Å) [2 more F at 2.99 to 3.00 Å]", "Ag1": "8 F at 2.33 to 2.73 Å", "Ag2": "6 F at 2.04 to 2.64 Å [1 more F at 3.10 Å]", "Pb": "7 F at 2.12 to 2.21 Å", "F1, F4 and F8": "1 Pb at 2.12 to 2.14 Å and 2 Ag at 2.24 to 2.48 Å", "F2 and F6": "1 Li at 1.91 Å, 1 Pb at 2.13 Å and 1 Ag at 2.45 to 2.57 Å", "F3": "1 Li at 1.95 Å, 1 Pb at 2.16 Å and 2 Ag at 2.64 and 2.73 Å", "F5": "2 Ag at 2.09 and 2.46 Å, 1 Pb at 2.21 Å and 1 Li at 2.74 Å", "F7": "1 Li at 1.88 Å and 2 Ag at 2.04 and 2.33 Å"}, "shortest_distances_of_other_pairs_Å": {"Li–Ag": 3.36, "Ag–Ag": 3.52, "Li–Pb": 3.59, "Ag–Pb": 3.64}, "lowest_mixture_of_other_formulas": [{"formula": "AgF2", "space_group": "Pbca", "share_of_atoms": 0.375, "formation_energy_eV_per_atom": -1.328, "structure_is_from": "the Materials Project"}, {"formula": "Li2PbF6", "space_group": "P-31m", "share_of_atoms": 0.375, "formation_energy_eV_per_atom": -2.636, "structure_is_by_analogy": true}, {"formula": "AgPbF4", "space_group": "I4/mcm", "share_of_atoms": 0.25, "formation_energy_eV_per_atom": -1.962, "structure_is_from": "Alexandria"}], "energy_above_that_mixture_meV_per_atom": 40}, "structure": {"cell": {"a": 5.162, "b": 5.592, "c": 6.416, "alpha": 70.13, "beta": 68.55, "gamma": 89.25}, "sites": [["Li", "1a", 0, 0, 0], ["Ag", "1a", 0.5106, 0.5023, 0.0035], ["Ag", "1a", 0.737, 0.2112, 0.5712], ["Pb", "1a", 0.3022, 0.8033, 0.4517], ["F", "1a", 0.1364, 0.5459, 0.3379], ["F", "1a", 0.1996, 0.0711, 0.1755], ["F", "1a", 0.2752, 0.8835, 0.765], ["F", "1a", 0.4106, 0.4681, 0.6651], ["F", "1a", 0.5923, 0.1553, 0.324], ["F", "1a", 0.6725, 0.7552, 0.188], ["F", "1a", 0.84, 0.2635, 0.8326], ["F", "1a", 0.8663, 0.8176, 0.6365]], "relaxed_in": "r²SCAN", "before_relaxation": {"source": "a calculated one from the Alexandria database", "space_group": "I-4", "cell": {"a": 5.609, "c": 10.706}, "sites": [["Li", "2a", 0, 0, 0], ["Ag", "2b", 0, 0, 0.5], ["Ag", "2c", 0, 0.5, 0.25], ["Pb", "2d", 0, 0.5, 0.75], ["F", "8g", 0.1317, 0.2776, 0.9066], ["F", "8g", 0.181, 0.8106, 0.3284]]}}, "notes_on_the_results": {"notes": ["The crystal's relaxation began in space group I-4 with 12 atoms in the primitive cell, and didn't keep that symmetry.", "Through its 5 F, Li shares edges with 1 Ag and 1 Pb, and corners with 6 Ag and 2 Pb. Through its 8 F, Ag1 shares edges with 1 Li, 2 Ag and 3 Pb, and corners with 3 Li, 2 Ag and 1 Pb. Through its 6 F, Ag2 shares edges with 2 Ag and 1 Pb, and corners with 3 Li, 2 Ag (Ag–F–Ag 119 to 125°) and 3 Pb. Through its 7 F, Pb shares edges with 1 Li and 4 Ag, and corners with 2 Li and 4 Ag.", "The band gap is indirect, from a point near k = (0.19, 0.35, 0.04) to Γ. Both edges of the gap belong to the minority spin. The least direct gap within one spin lies at Γ. Here k is in the reciprocal axes of the conventional cell.", "Spin–orbit coupling changes the gap by at most a third, and on average narrows the direct gaps by under a third of the least one, so the bands are taken not to be inverted by it.", "Without a U, the gap in r²SCAN of a compound with moments on an open d shell can be several times too narrow."]}, "run_times": {"relaxation_and_ground_state": ["The learned potential PET-MAD, first guess at the structure, which DFT may not use (12 atoms): 13 s on 4 vCPUs (AMD EPYC).", "r²SCAN single point, 10 runs (12 atoms): from 11 s (128 k-points, light settings) to 2.0 min (256 k-points, spin-polarised) on 4 vCPUs (Intel Xeon), summing to 8.7 min.", "r²SCAN single point, 18 runs (spin-polarised): from 12 s (24 atoms, 32 k-points) to 3.8 min (48 atoms, 128 k-points) on 16 vCPUs (Intel Xeon), summing to 15 min.", "r²SCAN relaxation, 7 runs (spin-polarised): from 13 s (12 atoms, 128 k-points, 2 steps) to 4.8 min (24 atoms, 256 k-points, 16 steps) on 16 vCPUs (Intel Xeon), summing to 11 min.", "r²SCAN single point, 8 runs (spin-polarised): from 60 s (12 atoms, 96 k-points, light settings) to 3.2 min (12 atoms, 294 k-points) on 4 vCPUs (Intel Xeon), summing to 16 min.", "r²SCAN single point with band energies, 3 runs (12 atoms, spin-polarised): from 99 s (96 k-points, bands at 19 k-points) to 7.0 min (294 k-points, bands at 395 k-points) on 4 vCPUs (Intel Xeon), summing to 11 min.", "r²SCAN+SOC single point with band energies, 2 runs (12 atoms, 96 k-points): 8.8 min (bands at 19 k-points) and 25 min (with a search for the band edges over many further k-points) on 4 vCPUs (Intel Xeon).", "Together these used 11 vCPU-hours."]}}